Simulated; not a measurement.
{"formula": "Sb8Se3S9", "space_group": "P-1", "property": "Seebeck coefficient against doping and temperature", "of": {"carriers": "holes"}, "method": {"name": "Boltzmann equation at a constant relaxation time, on HSE06's bands without spin–orbit coupling, as our own script fitted them to its levels and r²SCAN's", "program": "The DFT code and BoltzTraP2 26.3.1", "known_error": "In our only tests with gaps over 1 eV in r²SCAN, on three oxides and TiCoSb, whose gaps reach 2.2 eV, it fell short of all 14 measured coefficients, typically by a third. Those tests were with spin–orbit coupling. Our checks add no k-points between the lines that a note describes, so a value can occasionally be off by several times what they show, above all where many bands cross near an edge, as in a supercell."}, "notes": ["Each mass is that of one parabolic band with as many holes and the same conductivity or Seebeck coefficient.", "The values without an axis are for grains of all orientations side by side. In so low a symmetry the axes are the conductivity's principal ones, which are found anew at each doping and temperature.", "While one sign of carrier conducts, the coefficient depends on how the relaxation time changes with energy, and not on its length. The second set of values has scattering in proportion to the density of states, which in doped crystals missed measurements by more, nearly always falling short, and sometimes had the wrong sign.", "The highest power factor is sought among the dopings of 10¹⁷ to 10²¹ per cm³ that give the coefficient the carriers' own sign, and leave the Fermi level within 0.5 eV of the gap.", "Doping only moves the Fermi level in the static crystal's bands, which is crude at 10²¹ per cm³. Phonon drag and polarons are left out, and whether the crystal can be so doped or so heated isn't calculated.", "The remaining notes are on the crystal's structure and ground state.", "The gap in r²SCAN+rVV10 is typically 20 to 30% too narrow, by our tests."], "caution": "Some of these results are doubtful; see the notes after them.", "structure": {"cell": {"a": 7.746, "b": 11.295, "c": 12.222, "alpha": 90.31, "beta": 108.35, "gamma": 90}, "sites": [["Sb", "2i", 0.0511, 0.4671, 0.3536], ["Sb", "2i", 0.113, 0.3342, 0.9701], ["Sb", "2i", 0.1396, 0.8228, 0.5312], ["Sb", "2i", 0.2049, 0.96, 0.1508], ["Sb", "2i", 0.3083, 0.0334, 0.8532], ["Sb", "2i", 0.3606, 0.168, 0.473], ["Sb", "2i", 0.3928, 0.6721, 0.0293], ["Sb", "2i", 0.4448, 0.5336, 0.6462], ["Se", "2i", 0.0186, 0.1958, 0.7832], ["Se", "2i", 0.0961, 0.8691, 0.944], ["Se", "2i", 0.2711, 0.3048, 0.2863], ["S", "2i", 0.0633, 0.0613, 0.3783], ["S", "2i", 0.1461, 0.3757, 0.5458], ["S", "2i", 0.187, 0.5591, 0.1204], ["S", "2i", 0.2284, 0.6893, 0.7044], ["S", "2i", 0.3143, 0.4431, 0.8739], ["S", "2i", 0.3492, 0.6203, 0.4515], ["S", "2i", 0.3983, 0.1231, 0.0468], ["S", "2i", 0.4345, 0.9414, 0.6212], ["S", "2i", 0.4776, 0.8063, 0.2051]], "relaxed_in": "r²SCAN+rVV10", "starting_structure": "an ordered model of a disordered alloy, made by putting other elements into a structure from the Materials Project or the Crystallography Open Database and relaxing it with the learned potential PET-OMat"}, "values": {"net_doping_per_cm3": [1e+18, 1e+19, 1e+20, 1e+21], "seebeck_coefficient_microvolt_per_K": {"300 K": [586, 389, 199, 65], "600 K": [677, 479, 283, 110], "900 K": [727, 529, 332, 147]}, "seebeck_coefficient_with_scattering_by_density_of_states_microvolt_per_K": {"300 K": [538, 341, 152, 13], "600 K": [614, 416, 220, 49], "900 K": [664, 466, 270, 88]}, "seebeck_coefficient_by_axis_microvolt_per_K": {"best conducting": {"300 K": [584, 386, 196, 77], "600 K": [664, 466, 270, 122], "900 K": [727, 531, 342, 154]}, "second": {"300 K": [604, 406, 214, 49], "600 K": [695, 496, 300, 92], "900 K": [724, 525, 319, 131]}, "third": {"300 K": [553, 356, 164, 78], "600 K": [663, 466, 275, 132], "900 K": [737, 539, 344, 174]}}, "conductivity_over_relaxation_time_1e18_per_ohm_m_s": {"300 K": [0.019, 0.19, 1.9, 15], "600 K": [0.016, 0.16, 1.6, 13], "900 K": [0.013, 0.13, 1.3, 11]}, "conductivity_over_relaxation_time_by_axis_1e18_per_ohm_m_s": {"best conducting": {"300 K": [0.029, 0.29, 2.9, 21], "600 K": [0.023, 0.23, 2.3, 18], "900 K": [0.017, 0.17, 1.7, 15]}, "second": {"300 K": [0.02, 0.21, 2.1, 20], "600 K": [0.02, 0.2, 2.0, 16], "900 K": [0.017, 0.17, 1.7, 13]}, "third": {"300 K": [0.0084, 0.083, 0.74, 4.3], "600 K": [0.0058, 0.058, 0.54, 4.1], "900 K": [0.0046, 0.046, 0.45, 3.8]}}, "undoped_seebeck_coefficient_microvolt_per_K": {"900 K": -646}, "undoped_seebeck_coefficient_with_scattering_by_density_of_states_microvolt_per_K": {"900 K": -881}, "undoped_seebeck_coefficient_by_axis_microvolt_per_K": {"best conducting": {"900 K": -819}, "second": {"900 K": -150}, "third": {"900 K": null}}, "undoped_conductivity_over_relaxation_time_1e18_per_ohm_m_s": {"900 K": 0.00041}, "undoped_conductivity_over_relaxation_time_by_axis_1e18_per_ohm_m_s": {"best conducting": {"900 K": 0.00092}, "second": {"900 K": 0.00025}, "third": {"900 K": 5.3e-05}}, "undoped_carriers_of_each_sign_per_cm3": {"900 K": 5900000000000000.0}, "fermi_level_below_the_valence_band_top_eV": {"300 K": [-0.11, -0.05, 0.02, 0.15], "600 K": [-0.28, -0.16, -0.04, 0.13], "900 K": [-0.48, -0.3, -0.12, 0.09]}, "conductivity_mass_in_electron_masses": {"300 K": [1.5, 1.5, 1.5, 1.9], "600 K": [1.7, 1.7, 1.8, 2.2], "900 K": [2.1, 2.2, 2.2, 2.6]}, "seebeck_mass_in_electron_masses": {"300 K": [2.1, 2.1, 2.0, 2.2], "600 K": [2.1, 2.1, 2.1, 2.0], "900 K": [2.0, 2.0, 2.0, 2.0]}, "highest_power_factor_over_relaxation_time_1e10_W_per_m_K2_s": {"300 K": 8.2, "600 K": 18, "900 K": 24}, "doping_at_that_power_factor_per_cm3": {"300 K": 2e+20, "600 K": 5e+20, "900 K": 7e+20}, "seebeck_coefficient_at_that_power_factor_microvolt_per_K": {"300 K": 137, "600 K": 163, "900 K": 176}, "gap_of_these_bands_eV": 1.68}, "ground_state": {"method": "r²SCAN+rVV10", "program": "dft", "energy_above_hull_meV_per_atom": 4, "magnetic_order": "none"}, "notes_on_the_results": {"notes": ["The bands are r²SCAN's, corrected by a fit to HSE06's own levels at 45 k-points. Near the edges the fit misses a point that is left out of it by about 8 meV, on average.", "The bands have a gap of 1.68 eV, against a gap of 1.34 eV in r²SCAN.", "Within 0.3 eV of their top, the valence bands have maxima at a point near k = (0, 0.14, −0.44) (2 valleys), at the zone-boundary point k = (0, 0, 0.5) (one valley, 0.09 eV lower) and at a point near k = (0.15, 0, 0.39) (2 valleys, 0.23 eV lower). Here k is in the reciprocal axes of the conventional cell. Valleys with a barrier of under 15 meV between them count as one. Where two bands cross, the interpolation can make the crossing look like a valley.", "These bands leave out spin–orbit coupling, which in so large a cell could need more than the 108 GiB of memory that we gave a run. It would change the coefficient wherever it splits or moves a band's edge. In the DFT code's r²SCAN, the bands have a gap of 1.28 eV with it, and a gap of 1.34 eV without.", "The sums count the calculated bands' states within 1.2 eV of the band edges, with BoltzTraP2's limit on the Fermi function's argument (fd._FD_XMAX) set to 60. For the second set, our script finds the mean squared velocity at each energy in bins of 0.005 meV, on up to eight randomly shifted k-meshes.", "BoltzTraP2 interpolated the bands from 669 k-points that symmetry leaves distinct, and misses further points near the edges by about 3 meV. The crystal's lattice planes lie up to 11.6 Å apart, so each k-point near a band edge was put on a line of 12 across the zone, at right angles to those planes. As a check, the sums were repeated with lines of half as many, and with a Fourier series that is smoother from one line to the next, each time with other random shifts. That changes the given tables of Seebeck coefficients and conductivities by 4% or less, with a coefficient's size taken as at least 86 μV/K and at most 500. Any that it changes by over 5%, or doesn't give, is null, as is an axis's coefficient wherever its conductivity is. So is any mass or power factor that rests on one, or itself changes by over 10%, or whose best doping isn't settled.", "The undoped values hang on the gap, and the coefficient above all on the assumption that electrons and holes have the same relaxation time. At 900 K they hold only for a perfect crystal, since a real one's defects can outnumber so few carriers. At 300 and 600 K so few carriers cross the gap that they aren't given."]}, "run_times": {"this_property": ["r²SCAN single point, 2 runs (40 atoms): 12 s (12 k-points) and 31 s (45 k-points) on 16 vCPUs (AMD EPYC).", "r²SCAN single point with band energies, 18 runs (40 atoms, 12 k-points): from 17 s (bands at 3 k-points) to 8.5 min (bands at 66 k-points) on 16 vCPUs, summing to 23 min.", "Gaussian-process model of a hybrid's correction to the bands, 4 runs: 5 to 8 s each on 4 vCPUs (AMD EPYC), summing to 25 s.", "HSE06 single point with band energies, 7 runs (40 atoms, 4 k-points, bands at 6 k-points, light settings): 35 to 67 s each on 32 vCPUs (AMD EPYC), summing to 5.3 min.", "BoltzTraP2, band interpolation and Boltzmann transport, 3 runs (40 atoms, 28 bands): from 14 s (546 irreducible k-points) to 15 s (669 irreducible k-points) on 4 vCPUs (AMD EPYC), summing to 43 s.", "BoltzTraP2, band interpolation and search for valleys (40 atoms, 28 bands, 411 irreducible k-points): 3 s on 4 vCPUs (AMD EPYC).", "Together these used 9.3 vCPU-hours."]}}